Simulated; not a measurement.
{"formula": "CaAuSb", "space_group": "P6_3mc", "property": "plasma frequency and Fermi velocity", "method": {"name": "r²SCAN", "program": "The DFT code and BoltzTraP2 26.3.1", "known_error": "In our tests on 28 metals, its plasma frequencies missed the measured ones by 13% in the median and were mostly too high, most of all in the magnets Fe and FeSn, at 1.7 and 2.6 times the measured."}, "notes": ["The sums over the Fermi surface are at 300 K, without spin–orbit coupling. The plasma frequency is Drude's, unscreened. All electrons are taken to have one mean free path λ, which isn't calculated. Correlations that make electrons heavier are left out."], "caution": "Some of these results are doubtful; see the notes after them.", "structure": {"cell": {"a": 4.652, "c": 8.045}, "sites": [["Ca", "2a", 0, 0, 0], ["Au", "2b", "1/3", "2/3", 0.2132], ["Sb", "2b", "1/3", "2/3", 0.7688]], "relaxed_in": "r²SCAN", "starting_structure": "a calculated one from the Materials Cloud three-dimensional crystals database, as copied in the data set Massive Atomic Diversity"}, "values": {"plasma_frequency_eV": 1.14, "rms_fermi_velocity_1e5_m_per_s": 7.41, "resistivity_times_mean_free_path_1e-16_ohm_m2": 302, "lowest_plasma_frequency_eV": 0.44, "highest_plasma_frequency_eV": 1.36, "resistivity_times_mean_free_path_along_best_axis_1e-16_ohm_m2": 218, "resistivity_times_mean_free_path_along_worst_axis_1e-16_ohm_m2": null}, "ground_state": {"method": "r²SCAN", "program": "dft", "energy_above_hull_meV_per_atom": 0, "magnetic_order": "none"}, "notes_on_the_results": {"notes": ["The plasma frequency is 1.36 eV in the ab plane and 0.44 along c, with a root mean square of 1.14.", "The resistivity times λ is 218 × 10⁻¹⁶ Ω m² in the ab plane and 1300 along c, with a harmonic mean of 302. A product of over 999 isn't given as a value, since it is only rough, and the k-mesh's noise can make it far too low.", "A check of the slopes at some points suggests that the interpolation makes the plasma frequency about 5% too low.", "In this method it has few carriers, whose number rests on a slight overlap of the bands, so these figures are only rough."]}, "run_times": {"this_property": ["r²SCAN single point with band energies, 2 runs (6 atoms, 405 k-points): 16 s (bands at 56 k-points) and 23 s (bands at 120 k-points) on 4 vCPUs (AMD EPYC).", "r²SCAN single point with band energies, 19 runs (6 atoms, 405 k-points): from 9 s (bands at 320 k-points) to 39 s (bands at 1,920 k-points) on 16 vCPUs (AMD EPYC), summing to 7.3 min.", "BoltzTraP2, band interpolation and Boltzmann transport, 5 runs (6 atoms, 4 bands): from 4 s (56 irreducible k-points) to 38 s (1,764 irreducible k-points) on 4 vCPUs (AMD EPYC), summing to 58 s.", "BoltzTraP2, band interpolation and Boltzmann transport, 2 runs (6 atoms, 4 bands): 3.5 min (4,930 irreducible k-points) and 22 min (13,440 irreducible k-points) on 32 vCPUs (AMD EPYC).", "Together these used 15 vCPU-hours."]}}